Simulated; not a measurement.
{"formula": "CaGa6", "space_group": "P4/mmm", "property": "orbital make-up of the electronic states", "method": {"name": "r²SCAN, with Löwdin's projections of the states", "program": "our DFT code", "known_error": "In our tests on 61 crystals, our DFT code and VASP agreed within 0.05 eV on a centre and 1 point on a share nine times in ten, but another choice of orbitals often changes a share by 10 to 60% of itself, and typically moves a centre by 0.1 eV, or by 0.3 for an early metal's d and 0.7 for a metal's p."}, "notes": ["Our DFT code projects the states on free atoms' orbitals, made orthogonal by Löwdin's method, and our own script averages over energy, so counts and shares are approximate.", "A shell's centre is the mean energy of the middle 80% of its filled states, over all its element's atoms, and its marks are the means around their 10% and 90% points. Its count includes its share of the bonds, so a formally empty shell has one too.", "Energies are from the Fermi level, and states are counted down to −17 eV. A shell may have gaps between its marks, so its centre is a mean and needn't be a level. Weight in a distant band can pull a mark far out, and the centre too.", "Densities of states are of both spins, and are converged to about 5%, except beside narrow peaks and in dips. Those at the Fermi level are averaged over about 0.1 eV, so beside a steep edge they take in its tail.", "The rest of the states lies in shells that aren't named, such as most elements' outer s, or in no orbital, as between the atoms. Most metals' empty p shells aren't projected on, so their neighbours' counts and shares take in part of that weight.", "The empty d shell of Ca is projected on for the shares, and not for the counts.", "The d shell of Ca is wide enough to take in part of the neighbours' states, so its weight at the Fermi level can be too high."], "values": {"filled_shells": {"Ga 4s": {"electrons_per_atom": 1.0, "centre_eV": -6.83, "lower_mark_eV": -10.3, "upper_mark_eV": -2.6}, "Ga 4p": {"electrons_per_atom": 2.2, "centre_eV": -3.67, "lower_mark_eV": -8.6, "upper_mark_eV": -0.9}}, "states_at_the_fermi_level_per_eV_per_atom": 0.27, "mean_states_per_eV_per_atom_in_ranges_from_the_fermi_level": {"−1.5 to 0 eV": 0.29, "−0.3 to 0 eV": 0.25, "0 to 0.3 eV": 0.29, "0 to 1.5 eV": 0.32}, "shares_at_the_fermi_level_percent": {"Ga 4p": 62, "Ca 3d": 23, "Ga 4s": 12, "the rest": 3}, "states_at_the_fermi_level_per_eV_per_atom_of_its_element": {"Ca 3d": 0.44, "Ga 4s": 0.036, "Ga 4p": 0.2}}, "structure": {"cell": {"a": 4.263, "c": 7.666}, "sites": [["Ca", "1a", 0, 0, 0], ["Ga", "2h", 0.5, 0.5, 0.1598], ["Ga", "4i", 0, 0.5, 0.3402]], "relaxed_in": "r²SCAN", "starting_structure": "a calculated one, made by putting other elements into a structure from the Materials Project or the Crystallography Open Database and relaxing it with the learned potential PET-OMat"}, "ground_state": {"method": "r²SCAN", "program": "our DFT code", "energy_above_hull_meV_per_atom": 14, "magnetic_order": "none"}, "notes_on_the_results": {"notes": ["Within 1.5 eV of the Fermi level the density of states, per eV and atom and averaged over about 0.1 eV, is highest (0.57) at the upper end of that range. Within 1.5 eV of the Fermi level it is lowest (0.18) at −0.50 eV.", "The remaining notes are on the crystal's structure and ground state.", "The crystal's relaxation began in space group P4/nbm with 14 atoms in the primitive cell, and ended within 0.03 Å of the higher symmetry of space group P4/mmm."]}, "run_times": {"this_property": ["Our DFT code, r²SCAN single point with density of states, 2 runs (7 atoms, 320 k-points, 2,304-point k-mesh for the density of states): 21 s each on 4 vCPUs (AMD EPYC).", "Of these, the runs added for the analysis of the shells (methods run: r²SCAN) used 84 vCPU-seconds.", "Of these, the runs added for the analysis of the Fermi level (methods run: r²SCAN) used 84 vCPU-seconds.", "A calculation may also rest on runs that weren't added for it."]}}